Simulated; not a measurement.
{"formula": "Cu2Ga2Te3Se", "space_group": "C2", "property": "Bader charges", "method": {"name": "r²SCAN+rVV10, with Bader's analysis of the density", "program": "our DFT code", "known_error": "In our tests on over 100 crystals, our DFT code's and VASP's mean charges of an element differed by 0.01 e in the median, and by about 0.3 e at most, in perchlorates, where our DFT code's match a calculation with all the electrons."}, "notes": ["A Bader charge is not an oxidation state: in a salt it's usually smaller, and in an alloy it also counts how the atoms share the space.", "Our own script averages the atoms' charges, and gives any maximum of the density on a bond between two like atoms of a non-metal or metalloid to those atoms.", "The values leave out spin–orbit coupling.", "The remaining notes are on the crystal's structure and ground state.", "r²SCAN+rVV10 puts Cu's and Ag's filled d levels too high, so such a compound's gap is typically 0.6 to 1.1 eV too narrow, and can close.", "With spin–orbit coupling a gap in r²SCAN+rVV10 is usually too narrow, so it needn't be nearer the real one than the gap without."], "values": {"mean_charges_e": {"Cu": 0.26, "Ga": 0.77, "Te": -0.44, "Se": -0.73}, "mean_basin_volumes_Å3": {"Cu": 16.4, "Ga": 17.2, "Te": 35.8, "Se": 29.3}}, "structure": {"cell": {"a": 13.084, "b": 5.904, "c": 5.892, "beta": 116.37}, "sites": [["Cu", "4c", 0.1186, 0, 0.855], ["Ga", "4c", 0.1218, 0.4757, 0.3821], ["Te", "2a", 0, 0.7454, 0], ["Te", "4c", 0.2498, 0.736, 0.7638], ["Se", "2b", 0, 0.2333, 0.5]], "relaxed_in": "r²SCAN+rVV10", "starting_structure": "a calculated one from the Open Quantum Materials Database"}, "ground_state": {"method": "r²SCAN+rVV10", "program": "our DFT code", "energy_above_hull_meV_per_atom": 12, "magnetic_order": "none"}, "run_times": {"this_property": ["Our DFT code, r²SCAN+rVV10 single point with Bader charges (8 atoms, 200 k-points): 45 s on 4 vCPUs (AMD EPYC)."]}}